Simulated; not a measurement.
{"formula": "Cu4SiP10", "space_group": "R3m", "property": "electric field gradients and quadrupole couplings", "method": {"name": "r²SCAN", "program": "dft", "known_error": "In our tests on 74 crystals, 83 quadrupole couplings of various elements lay typically 10% from the measured ones, and within 25% four times in five, though small ones can be far off."}, "notes": ["The gradients are for atoms at rest. Vzz is the tensor's principal value of largest size. A coupling is the size of eQVzz/h, for the isotope's tabulated quadrupole moment Q (Stone, IAEA, INDC(NDS)-0833, 2021). A site's number counts its element's sites in the structure's order.", "At Si, P1, P2, P3 and P4, a coarser mesh of k-points may change the gradient by up to a quarter, or by 0.04 × 10²¹ V/m² where it is small."], "structure": {"cell": {"a": 7.048, "c": 17.418}, "sites": [["Cu", "3a", 0, 0, 0], ["Cu", "9b", 0.1313, 0.8687, 0.4697], ["Si", "3a", 0, 0, 0.5875], ["P", "3a", 0, 0, 0.1261], ["P", "9b", 0.1653, 0.8347, 0.8309], ["P", "9b", 0.1648, 0.8352, 0.3355], ["P", "9b", 0.1668, 0.8332, 0.9546]], "relaxed_in": "r²SCAN", "starting_structure": "a guess, made by putting other elements into another crystal's structure, and relaxing or resizing it with learned potentials"}, "values": {"sites": {"Cu1": {"Vzz_1e21_V_per_m2": -1.17, "asymmetry": 0.0, "Vzz_axis": "along c (towards a neighbouring P)", "isotope": "63Cu", "quadrupole_coupling_size_MHz": 6.2, "highest_NQR_line_MHz": 3.1}, "Cu2": {"Vzz_1e21_V_per_m2": 3.84, "asymmetry": 0.76, "Vzz_axis": "towards a neighbouring P", "isotope": "63Cu", "quadrupole_coupling_size_MHz": 20.4, "highest_NQR_line_MHz": 11.1}, "Si": {"Vzz_1e21_V_per_m2": -2.26, "asymmetry": 0.0}, "P1": {"Vzz_1e21_V_per_m2": -7.7, "asymmetry": 0.0}, "P2": {"Vzz_1e21_V_per_m2": -8.16, "asymmetry": 0.76}, "P3": {"Vzz_1e21_V_per_m2": -6.04, "asymmetry": 0.57}, "P4": {"Vzz_1e21_V_per_m2": -8.58, "asymmetry": 0.22}}}, "ground_state": {"method": "r²SCAN", "program": "dft", "energy_above_hull_meV_per_atom": 66, "magnetic_order": "none"}, "notes_on_the_results": {"notes": ["By Löwdin's projections, Cu1's d orbitals hold 9.69 electrons, and dxy + dx²−y² − (dxz + dyz)/2 − dz² is −0.01, with z along the axis of Vzz; Cu2's d orbitals hold 9.72 electrons, and dxy + dx²−y² − (dxz + dyz)/2 − dz² is +0.05, with z along the axis of Vzz. These counts move charge from anions to cations, so they compare only between sites with like neighbours, and to about 0.03 electron. A positive imbalance makes Vzz more positive, but uneven p orbitals, which aren't counted, often outweigh it."]}, "run_times": {"this_property": ["r²SCAN single point with electric field gradients (15 atoms, 9×9×9 k-mesh): 17 s on 16 vCPUs (AMD EPYC).", "r²SCAN single point with electric field gradients (15 atoms, 7×7×7 k-mesh): 28 s on 4 vCPUs (AMD EPYC).", "r²SCAN single point (15 atoms, 7×7×7 k-mesh): 43 s on 4 vCPUs (AMD EPYC).", "Together these used 9.3 vCPU-minutes."]}}